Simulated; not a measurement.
{"formula": "La2Ti2SiO9", "space_group": "C2/m", "property": "electronic permittivity and Born charges", "method": {"name": "HSE06 perturbation theory, with the ions held, on the structure from r²SCAN", "program": "dft", "known_error": "In our tests of HSE06 on 19 crystals without moments, the electronic permittivity was typically 2% from the measured one, and at worst 35% too low."}, "notes": ["The indices and the reflectance, at normal incidence, hold well below the gap and above the vibrations, and the polarisability is by Clausius and Mossotti's relation. A single permittivity is a mean over directions, and the single index and the reflectance follow from the mean electronic permittivity. The principal indices are listed lowest first, and the birefringence is their spread.", "Tensors have x along a and y in the plane of a and b, and a Born tensor is that of the atom at its site's listed position, with a row for each direction of the field. An element's sites are numbered in the structure's order.", "The structure's stability wasn't tested in HSE06.", "The remaining notes are on the crystal's structure and ground state.", "In a wide-gap oxide of Ti, V, Nb, Ta, Mo or W, the gap in r²SCAN is typically 0 to 15% below the measured edge of absorption, by our tests."], "values": {"electronic_permittivity": 4.18, "refractive_index": 2.04, "principal_refractive_indices": [1.974, 2.065, 2.09], "birefringence": 0.116, "reflectance_below_the_gap": 0.118, "electronic_polarisability_Å3_per_formula_unit": 21.5, "electronic_permittivity_tensor": [[4.25, 0, 0.08], [0, 4.37, 0], [0.08, 0, 3.92]], "born_charges_e": [{"site": "La1", "mean": 4.28, "tensor": [[4.22, 0, 0.42], [0, 4.38, 0], [0.16, 0, 4.23]]}, {"site": "La2", "mean": 4.34, "tensor": [[5.09, 0, 0.1], [0, 3.98, 0], [0.3, 0, 3.96]]}, {"site": "Ti1", "mean": 5.12, "tensor": [[4.62, 0, -0.02], [0, 6.72, 0], [-0.12, 0, 4.02]]}, {"site": "Ti2", "mean": 5.2, "tensor": [[5.47, 0, 0.28], [0, 5.02, 0], [0.34, 0, 5.1]]}, {"site": "Si", "mean": 3.61, "tensor": [[3.85, 0, 0.04], [0, 3.41, 0], [0.09, 0, 3.57]]}, {"site": "O1", "mean": -2.73, "tensor": [[-3.34, 0, -0.05], [0, -3.02, 0], [0.03, 0, -1.83]]}, {"site": "O2", "mean": -2.38, "tensor": [[-1.52, 0, 0.22], [0, -3.51, 0], [0.19, 0, -2.11]]}, {"site": "O3", "mean": -2.33, "tensor": [[-3.1, 0, -1.16], [0, -1.56, 0], [-1.08, 0, -2.32]]}, {"site": "O4", "mean": -2.27, "tensor": [[-2.19, 0, 0.39], [0, -1.71, 0], [0.32, 0, -2.92]]}, {"site": "O5", "mean": -2.88, "tensor": [[-1.11, 0, -0.19], [0, -3.08, 0], [-0.2, 0, -4.45]]}, {"site": "O6", "mean": -2.3, "tensor": [[-3.02, -0.47, -0.04], [-0.47, -2.15, 0.13], [0.01, 0.2, -1.72]]}, {"site": "O7", "mean": -2.68, "tensor": [[-2.97, 0.98, 0.02], [1.19, -3.17, -0.15], [-0.03, -0.06, -1.9]]}]}, "structure": {"cell": {"a": 17.025, "b": 5.744, "c": 7.66, "beta": 111.09}, "sites": [["La", "4i", 0.1057, 0, 0.6947], ["La", "4i", 0.2114, 0, 0.3042], ["Ti", "4g", 0, 0.2412, 0], ["Ti", "4i", 0.4187, 0, 0.5523], ["Si", "4i", 0.3382, 0, 0.0208], ["O", "4h", 0, 0.2783, 0.5], ["O", "4i", 0.0242, 0, 0.1779], ["O", "4i", 0.2451, 0, 0.8695], ["O", "4i", 0.3463, 0, 0.2368], ["O", "4i", 0.4726, 0, 0.814], ["O", "8j", 0.1169, 0.2576, 0.0126], ["O", "8j", 0.1605, 0.2604, 0.4819]], "relaxed_in": "r²SCAN", "starting_structure": "a measured one from the Crystallography Open Database"}, "ground_state": {"method": "r²SCAN", "program": "dft", "energy_above_hull_meV_per_atom": 0, "magnetic_order": "none"}, "run_times": {"this_property": ["HSE06 single point (28 atoms, 9 k-points): 23 s on 16 vCPUs (AMD EPYC).", "HSE06 DFPT permittivity and Born charges with their ground state (28 atoms, 9 k-points): 8.6 min on 16 vCPUs (AMD EPYC).", "Together these used 2.4 vCPU-hours."]}}